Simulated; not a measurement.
{"material": "NiAl on GaN(0001)", "family": "contacts to nitride semiconductors", "design": {"semiconductor": "GaN", "face": "(0001)", "contact": "NiAl"}, "name": "NiAl on GaN(0001)", "semiconductor": "GaN", "semiconductor_face": "(0001)", "contact": "NiAl", "contact_structure": "CsCl type", "contact_space_group": "Pm-3m", "spin": "none, so any magnetic order is left out", "terminating_element": null, "segregated_element": null, "method": "Periodic cells of alternating semiconductor and contact, each with two interfaces and its own orientation of the contact, which takes the strain. The learned potential PET-MAD chose each cell's endings and arrangement. Our DFT code then relaxed all but the semiconductor's middle in r²SCAN (PAW, 480 eV). A barrier joins r²SCAN's Fermi level to the bulk's HSE06 band edges through the electrostatic potential in that middle, with spin–orbit coupling in the valence edge. It is the named face's, and the interface energy is the mean of that face's and the opposite one's. The interface energy is against the bulk semiconductor and the strained contact, whose strain energy is the learned potential's, at the chemical potentials given, and against the pure element for any added atoms. A relaxation has settled once its forces are under 0.12 eV/Å and the next step promises under 0.03 eV, or once they are under 0.35 eV/Å and two steps have gained under 0.03 eV.", "check_against_measurements": {"summary": "This method failed its comparison with measurements on such contacts. Against published electron barriers of 13 contacts on GaN and AlN, it was 1.16 eV off (root mean square), though studies of n-type and p-type layers differ by more than that among themselves. Within one study, the difference between two contacts was 1.00 eV off, which is worse than the 0.42 eV of predicting none. AlGaN₂, BN, most compounds and interface energies are unchecked. That comparison came before the search was made to favour stoichiometric faces, and a rerun of most of its cases was still worse than predicting none. The calculated gaps of GaN and AlN are 3.15 and 5.61 eV, against a measured 3.43 (Liu et al., MRS Proceedings) and 6.02 (Physical Review B 82, 075208, 2010). So these values are this method's, and aren't known to be a real contact's.", "properties": {}}, "notes": ["a negative interface energy may mean that the two crystals gain by reacting, or may come from a free chemical potential's being put in the middle of its range. The barrier is that of the arrangements found, and another search could give a different one", "on this polar face the barrier is rough, as the potential's slope in the semiconductor's middle is followed in a straight line to the face", "every interface is clean and at 0 K; the search lets the outer 3 to 4 Å of each crystal mix, which for a reactive metal can take up most or all of the contact, as that may be only 11 Å thick", "the search is short and can miss the lowest arrangement, and the barriers have no image lowering or band bending", "the k-mesh is shifted to leave out the zone's centre, so states at a band's very edge aren't sampled; a negative barrier means that the Fermi level lies in the band, and its size is rough", "VASP supplied the band edges' small steps from the k-mesh to the true extrema, and the spin–orbit shift", "the search could add or remove outer atoms, so the element that meets the contact needn't be the one that usually ends this face"], "caution": "Some of these results are doubtful; see the notes after them.", "electron_barrier_eV": 0.85, "hole_barrier_eV": 2.3, "hse06_band_gap_eV": 3.15, "interface_energy_J_per_m2": -0.04, "values_are": "means over the cells", "cells_without_a_result": 0, "barrier_standard_error_eV": 0.19, "barrier_standard_error_is": "from the 0.27 eV by which such a contact's cells usually scatter", "chemical_potentials_against_the_elements_eV": {"Ga": -0.65, "N": -0.65, "Ni": -0.68, "Al": -0.68}, "cells": [{"contact_face": "(100)", "contact_strains_percent": [-2.6, -3.6], "area_angstrom2": 61.6, "formula": "Al39Ga55N63Ni32", "electron_barrier_eV": 0.89, "hole_barrier_eV": 2.26, "interface_energy_J_per_m2": -0.01, "rough_electron_barrier_at_the_opposite_face_eV": 0.38, "k_mesh": [6, 2, 1], "largest_force_eV_per_angstrom": 0.09, "relaxation_settled": true, "thickest_mixed_layer_angstrom": 0.6, "contact_atoms": 71, "contact_atoms_over_3.6_angstrom_from_the_semiconductors": 48, "structure_from_the_learned_potential": {"lattice_angstrom": [[0.0, 5.523, 0.0], [-11.159, -2.761, 0.0], [1.824, 1.651, 35.615]], "species": ["Al", "Al", "Al", "Al", "Al", "Al", "Al", "Al", "Ni", "Ni", "Ni", "Ni", "Ni", "Ni", "Ni", "Ni", "Al", "Al", "Al", "Al", "Al", "Al", "Al", "N", "N", "N", "N", "N", "N", "N", "Al", "Ga", "Ga", "Ga", "Ga", "Ga", "Ga", "N", "N", "N", "N", "N", "N", "N", "Ga", "Ga", "Ga", "Ga", "Ga", "Ga", "Ga", "N", "N", "N", "N", "N", "N", "N", "Ga", "Ga", "Ga", "Ga", "Ga", "Ga", "Ga", "N", "N", "N", "N", "N", "N", "N", "Ga", "Ga", "Ga", "Ga", "Ga", "Ga", "Ga", "N", "N", "N", "N", "N", "N", "N", "Ga", "Ga", "Ga", "Ga", "Ga", "Ga", "Ga", "N", "N", "N", "N", "N", "N", "N", "Ga", "Ga", "Ga", "Ga", "Ga", "Ga", "Ga", "N", "N", "N", "N", "N", "N", "N", "Ga", "Ga", "Ga", "Ga", "Ga", "Ga", "Ga", "Ga", "N", "N", "N", "N", "N", "Ga", "Ga", "Ga", "Ga", "Ga", "Ga", "N", "N", "Al", "Al", "N", "N", "N", "N", "N", "N", "N", "Al", "Al", "Al", "Al", "Al", "Ni", "Ni", "Ni", "Ni", "Ni", "Ni", "Ni", "Ni", "Al", "Al", "Al", "Al", "Al", "Al", "Al", "Al", "Ni", "Ni", "Ni", "Ni", "Ni", "Ni", "Ni", "Ni", "Al", "Al", "Al", "Al", "Al", "Al", "Al", "Al", "Ni", "Ni", "Ni", "Ni", "Ni", "Ni", "Ni", "Ni"], "cartesian_positions_angstrom": [[-3.278, 0.027, -15.642], [-6.095, 0.025, -15.637], [-0.476, 0.028, -15.603], [-8.883, 0.025, -15.579], [-0.491, 2.784, -15.554], [-8.873, 2.786, -15.562], [-6.088, 2.784, -15.548], [-3.28, 2.783, -15.521], [-4.687, 1.327, -14.136], [-4.685, 4.238, -14.137], [-1.881, 4.23, -14.131], [-1.881, 1.342, -14.126], [-7.478, -1.316, -14.094], [-7.478, 1.364, -14.087], [-10.273, 1.412, -14.03], [-10.271, -1.362, -14.025], [-3.26, 0.016, -12.624], [-6.155, 0.018, -12.614], [-0.366, 0.029, -12.586], [-9.084, 0.035, -12.571], [-8.523, 2.797, -12.572], [-1.033, 2.796, -12.549], [-5.051, 2.785, -12.471], [-8.042, 2.759, -10.72], [-1.56, 2.747, -10.715], [-3.192, 0.054, -10.719], [-6.35, -0.005, -10.715], [-0.044, -0.007, -10.706], [-9.504, -0.005, -10.706], [-4.768, 2.753, -10.652], [-3.156, 1.855, -10.089], [-6.424, 1.833, -10.043], [-1.623, 4.596, -10.032], [-11.115, -0.936, -10.025], [-9.611, 1.822, -10.018], [-7.936, -0.938, -10.018], [-4.762, -0.898, -10.018], [-3.176, 1.848, -8.193], [-6.386, 1.842, -8.113], [-1.601, 4.603, -8.104], [-11.145, -0.923, -8.099], [-7.958, -0.924, -8.092], [-9.575, 1.837, -8.092], [-4.774, -0.912, -8.097], [-4.768, 2.757, -7.478], [-1.599, 2.758, -7.465], [-3.184, 0.024, -7.459], [-7.974, 2.758, -7.44], [-0.007, -0.002, -7.441], [-9.557, -0.004, -7.438], [-6.37, 0.003, -7.44], [-9.563, -0.001, -5.505], [-6.374, 0.001, -5.508], [-7.97, 2.76, -5.507], [-3.187, 0.007, -5.52], [-4.778, 2.759, -5.531], [-0.001, -0.001, -5.507], [-1.596, 2.76, -5.523], [-0.002, 1.842, -4.862], [-7.968, -0.92, -4.858], [-9.565, 1.841, -4.858], [-4.777, -0.922, -4.867], [-6.37, 1.844, -4.862], [-1.596, 4.602, -4.864], [-3.188, 1.844, -4.862], [0.0, 1.841, -2.917], [-7.971, -0.92, -2.917], [-9.565, 1.841, -2.917], [-4.783, -0.92, -2.917], [-6.377, 1.841, -2.917], [-1.594, 4.602, -2.917], [-3.188, 1.841, -2.917], [-9.565, 0.0, -2.277], [-6.377, 0.0, -2.277], [-7.971, 2.761, -2.277], [-3.188, 0.0, -2.277], [-4.783, 2.761, -2.277], [0.0, 0.0, -2.277], [-1.594, 2.761, -2.277], [-9.565, 0.0, -0.32], [-6.377, 0.0, -0.32], [-7.971, 2.761, -0.32], [-3.188, 0.0, -0.32], [-4.783, 2.761, -0.32], [0.0, 0.0, -0.32], [-1.594, 2.761, -0.32], [0.0, 1.841, 0.32], [-7.971, -0.92, 0.32], [-9.565, 1.841, 0.32], [-4.783, -0.92, 0.32], [-6.377, 1.841, 0.32], [-1.594, 4.602, 0.32], [-3.188, 1.841, 0.32], [0.0, 1.841, 2.277], [-7.971, -0.92, 2.277], [-9.565, 1.841, 2.277], [-4.783, -0.92, 2.277], [-6.377, 1.841, 2.277], [-1.594, 4.602, 2.277], [-3.188, 1.841, 2.277], [-9.565, 0.0, 2.917], [-6.377, 0.0, 2.917], [-7.971, 2.761, 2.917], [-3.188, 0.0, 2.917], [-4.783, 2.761, 2.917], [0.0, 0.0, 2.917], [-1.594, 2.761, 2.917], [-9.565, -0.001, 4.885], [-6.376, -0.001, 4.881], [-7.974, 2.76, 4.88], [-3.189, -0.001, 4.878], [-4.786, 2.76, 4.883], [-0.002, -0.001, 4.878], [-1.596, 2.762, 4.885], [-0.0, 1.837, 5.499], [-7.967, -0.923, 5.501], [-9.568, 1.843, 5.497], [-4.78, -0.92, 5.498], [-6.383, 1.84, 5.501], [-1.595, 4.606, 5.496], [-3.192, 1.838, 5.499], [-7.987, 2.759, 8.1], [-1.595, 4.608, 7.468], [-9.575, 1.847, 7.47], [-4.774, -0.918, 7.471], [-11.162, -0.929, 7.472], [-6.395, 1.84, 7.474], [-3.183, -0.003, 8.098], [-0.006, -0.006, 8.1], [-1.603, 2.766, 8.056], [-6.364, 0.001, 8.089], [-9.561, 0.004, 8.062], [-4.801, 2.764, 8.076], [-3.202, 1.834, 7.472], [-7.962, -0.926, 7.476], [-7.956, -0.909, 10.616], [-3.21, 1.856, 10.594], [-1.605, 2.75, 10.019], [-0.011, -0.017, 10.141], [-9.56, -0.01, 10.028], [-4.809, 2.75, 10.053], [-3.17, -0.014, 10.132], [-6.353, -0.011, 10.083], [-8.006, 2.748, 10.127], [-11.162, -0.902, 10.573], [-6.408, 1.825, 10.677], [-9.598, 1.776, 10.733], [-1.587, 4.53, 10.737], [-4.755, -0.958, 10.699], [-2.97, 0.243, 12.506], [-0.048, 0.23, 12.464], [-8.326, 3.019, 12.548], [-5.689, 0.292, 12.663], [-8.396, 0.32, 12.709], [-2.91, 3.091, 12.702], [-5.639, 3.067, 12.702], [-0.064, 3.098, 12.684], [-1.473, 1.643, 13.927], [-4.252, 1.657, 14.051], [-9.829, -1.116, 13.95], [-1.477, 4.468, 14.02], [-9.823, 1.704, 14.031], [-4.267, 4.457, 14.103], [-7.031, 1.687, 14.108], [-7.049, -1.094, 14.084], [-2.833, 3.045, 15.566], [-5.638, 3.054, 15.616], [-8.47, 3.065, 15.582], [-0.077, 0.312, 15.539], [-2.83, 0.309, 15.58], [-5.644, 0.298, 15.618], [-8.469, 0.288, 15.573], [-0.077, 3.043, 15.533], [-1.452, 1.677, 17.064], [-4.239, 1.676, 17.072], [-7.06, 1.677, 17.059], [-9.848, 1.678, 17.044], [-1.45, 4.438, 17.047], [-4.238, 4.438, 17.063], [-7.06, -1.085, 17.059], [-9.85, -1.085, 17.057], [-2.851, 3.076, 18.557], [-5.665, 3.064, 18.547], [-8.443, 3.053, 18.563], [-0.058, 0.28, 18.571], [-2.85, 0.274, 18.57], [-5.665, 0.287, 18.551], [-8.443, 0.3, 18.55], [-0.058, 3.072, 18.554]]}, "structure_relaxed_in_r2scan": {"lattice_angstrom": [[0.0, 5.523, 0.0], [-11.159, -2.761, 0.0], [1.746, 1.647, 35.673]], "species": ["Al", "Al", "Al", "Al", "Al", "Al", "Al", "Al", "Ni", "Ni", "Ni", "Ni", "Ni", "Ni", "Ni", "Ni", "Al", "Al", "Al", "Al", "Al", "Al", "Al", "N", "N", "N", "N", "N", "N", "N", "Al", "Ga", "Ga", "Ga", "Ga", "Ga", "Ga", "N", "N", "N", "N", "N", "N", "N", "Ga", "Ga", "Ga", "Ga", "Ga", "Ga", "Ga", "N", "N", "N", "N", "N", "N", "N", "Ga", "Ga", "Ga", "Ga", "Ga", "Ga", "Ga", "N", "N", "N", "N", "N", "N", "N", "Ga", "Ga", "Ga", "Ga", "Ga", "Ga", "Ga", "N", "N", "N", "N", "N", "N", "N", "Ga", "Ga", "Ga", "Ga", "Ga", "Ga", "Ga", "N", "N", "N", "N", "N", "N", "N", "Ga", "Ga", "Ga", "Ga", "Ga", "Ga", "Ga", "N", "N", "N", "N", "N", "N", "N", "Ga", "Ga", "Ga", "Ga", "Ga", "Ga", "Ga", "Ga", "N", "N", "N", "N", "N", "Ga", "Ga", "Ga", "Ga", "Ga", "Ga", "N", "N", "Al", "Al", "N", "N", "N", "N", "N", "N", "N", "Al", "Al", "Al", "Al", "Al", "Ni", "Ni", "Ni", "Ni", "Ni", "Ni", "Ni", "Ni", "Al", "Al", "Al", "Al", "Al", "Al", "Al", "Al", "Ni", "Ni", "Ni", "Ni", "Ni", "Ni", "Ni", "Ni", "Al", "Al", "Al", "Al", "Al", "Al", "Al", "Al", "Ni", "Ni", "Ni", "Ni", "Ni", "Ni", "Ni", "Ni"], "cartesian_positions_angstrom": [[-3.208, 0.033, -15.666], [-6.026, 0.035, -15.586], [-0.392, 0.036, -15.578], [-8.791, 0.031, -15.49], [-0.416, 2.786, -15.524], [-8.785, 2.796, -15.492], [-6.002, 2.791, -15.535], [-3.209, 2.788, -15.536], [-4.566, 1.332, -14.119], [-4.575, 4.25, -14.132], [-1.844, 4.245, -14.129], [-1.854, 1.328, -14.114], [-7.345, -1.34, -13.998], [-7.334, 1.411, -13.991], [-10.229, 1.419, -14.002], [-10.237, -1.354, -13.983], [-3.21, -0.002, -12.606], [-6.085, 0.031, -12.57], [-0.328, 0.027, -12.568], [-9.037, 0.039, -12.552], [-8.532, 2.801, -12.551], [-0.996, 2.793, -12.557], [-5.408, 2.799, -12.556], [-8.062, 2.758, -10.678], [-1.568, 2.748, -10.718], [-3.203, 0.039, -10.708], [-6.349, -0.008, -10.676], [-0.056, -0.009, -10.675], [-9.501, -0.003, -10.678], [-4.835, 2.749, -10.717], [-3.201, 1.862, -10.153], [-6.437, 1.827, -10.03], [-1.632, 4.594, -10.035], [-11.125, -0.935, -10.03], [-9.622, 1.82, -10.006], [-7.94, -0.941, -10.008], [-4.772, -0.928, -10.034], [-3.198, 1.854, -8.216], [-6.398, 1.84, -8.089], [-1.612, 4.603, -8.093], [-11.157, -0.921, -8.09], [-7.967, -0.926, -8.069], [-9.588, 1.836, -8.068], [-4.784, -0.92, -8.093], [-4.778, 2.755, -7.483], [-1.616, 2.755, -7.483], [-3.198, 0.027, -7.482], [-7.986, 2.756, -7.438], [-0.02, -0.002, -7.445], [-9.568, -0.005, -7.438], [-6.376, -0.002, -7.445], [-9.57, -0.003, -5.496], [-6.378, -0.0, -5.501], [-7.976, 2.759, -5.496], [-3.193, 0.011, -5.525], [-4.782, 2.759, -5.526], [-0.009, -0.0, -5.501], [-1.605, 2.759, -5.526], [-0.01, 1.842, -4.867], [-7.973, -0.921, -4.862], [-9.572, 1.84, -4.862], [-4.781, -0.922, -4.874], [-6.375, 1.842, -4.867], [-1.605, 4.601, -4.873], [-3.193, 1.842, -4.867], [0.0, 1.841, -2.917], [-7.971, -0.92, -2.917], [-9.565, 1.841, -2.917], [-4.783, -0.92, -2.917], [-6.377, 1.841, -2.917], [-1.594, 4.602, -2.917], [-3.188, 1.841, -2.917], [-9.565, 0.0, -2.277], [-6.377, 0.0, -2.277], [-7.971, 2.761, -2.277], [-3.188, 0.0, -2.277], [-4.783, 2.761, -2.277], [0.0, 0.0, -2.277], [-1.594, 2.761, -2.277], [-9.565, 0.0, -0.32], [-6.377, 0.0, -0.32], [-7.971, 2.761, -0.32], [-3.188, 0.0, -0.32], [-4.783, 2.761, -0.32], [0.0, 0.0, -0.32], [-1.594, 2.761, -0.32], [0.0, 1.841, 0.32], [-7.971, -0.92, 0.32], [-9.565, 1.841, 0.32], [-4.783, -0.92, 0.32], [-6.377, 1.841, 0.32], [-1.594, 4.602, 0.32], [-3.188, 1.841, 0.32], [0.0, 1.841, 2.277], [-7.971, -0.92, 2.277], [-9.565, 1.841, 2.277], [-4.783, -0.92, 2.277], [-6.377, 1.841, 2.277], [-1.594, 4.602, 2.277], [-3.188, 1.841, 2.277], [-9.565, 0.0, 2.917], [-6.377, 0.0, 2.917], [-7.971, 2.761, 2.917], [-3.188, 0.0, 2.917], [-4.783, 2.761, 2.917], [0.0, 0.0, 2.917], [-1.594, 2.761, 2.917], [-9.564, 0.0, 4.871], [-6.374, -0.0, 4.868], [-7.973, 2.76, 4.866], [-3.187, -0.001, 4.866], [-4.784, 2.761, 4.87], [-0.0, -0.001, 4.865], [-1.595, 2.762, 4.872], [0.001, 1.837, 5.504], [-7.967, -0.923, 5.505], [-9.567, 1.844, 5.505], [-4.779, -0.919, 5.506], [-6.381, 1.841, 5.506], [-1.593, 4.606, 5.506], [-3.192, 1.837, 5.505], [-7.979, 2.76, 8.111], [-1.591, 4.609, 7.461], [-9.571, 1.847, 7.46], [-4.772, -0.918, 7.459], [-11.158, -0.93, 7.457], [-6.387, 1.841, 7.458], [-3.182, -0.003, 8.116], [-0.001, -0.004, 8.117], [-1.597, 2.763, 8.074], [-6.365, 0.001, 8.098], [-9.558, 0.002, 8.076], [-4.793, 2.762, 8.092], [-3.196, 1.834, 7.458], [-7.961, -0.925, 7.457], [-7.958, -0.911, 10.65], [-3.197, 1.858, 10.637], [-1.596, 2.746, 10.015], [-0.001, -0.019, 10.114], [-9.558, -0.015, 10.018], [-4.795, 2.748, 10.044], [-3.176, -0.017, 10.105], [-6.361, -0.013, 10.058], [-7.984, 2.746, 10.09], [-11.156, -0.897, 10.618], [-6.391, 1.822, 10.691], [-9.575, 1.78, 10.724], [-1.587, 4.535, 10.73], [-4.768, -0.953, 10.705], [-2.906, 0.26, 12.606], [-0.062, 0.246, 12.561], [-8.393, 3.035, 12.642], [-5.66, 0.291, 12.726], [-8.422, 0.314, 12.762], [-2.878, 3.083, 12.768], [-5.639, 3.064, 12.749], [-0.068, 3.087, 12.758], [-1.463, 1.643, 14.046], [-4.244, 1.66, 14.11], [-9.838, -1.114, 14.053], [-1.465, 4.469, 14.108], [-9.832, 1.704, 14.107], [-4.254, 4.454, 14.144], [-7.038, 1.686, 14.132], [-7.05, -1.093, 14.119], [-2.844, 3.048, 15.619], [-5.65, 3.055, 15.639], [-8.454, 3.065, 15.645], [-0.066, 0.308, 15.651], [-2.84, 0.305, 15.661], [-5.65, 0.298, 15.647], [-8.453, 0.291, 15.613], [-0.068, 3.046, 15.598], [-1.456, 1.682, 17.139], [-4.259, 1.68, 17.139], [-7.049, 1.677, 17.13], [-9.824, 1.674, 17.128], [-1.455, 4.435, 17.131], [-4.262, 4.437, 17.132], [-7.052, -1.082, 17.132], [-9.827, -1.079, 17.14], [-2.876, 3.074, 18.628], [-5.677, 3.064, 18.644], [-8.415, 3.053, 18.659], [-0.04, 0.28, 18.644], [-2.879, 0.283, 18.637], [-5.678, 0.292, 18.646], [-8.416, 0.304, 18.647], [-0.041, 3.074, 18.633]]}}, {"contact_face": "(100)", "contact_strains_percent": [1.1, -5.6], "area_angstrom2": 70.4, "formula": "Al44Ga62N72Ni36", "electron_barrier_eV": 0.82, "hole_barrier_eV": 2.34, "interface_energy_J_per_m2": -0.08, "rough_electron_barrier_at_the_opposite_face_eV": 0.76, "k_mesh": [4, 2, 1], "largest_force_eV_per_angstrom": 0.089, "relaxation_settled": true, "thickest_mixed_layer_angstrom": 0.8, "contact_atoms": 80, "contact_atoms_over_3.6_angstrom_from_the_semiconductors": 50, "structure_from_the_learned_potential": {"lattice_angstrom": [[-6.377, 0.0, 0.0], [3.188, -11.045, 0.0], [-3.02, 1.942, 35.445]], "species": ["Al", "Al", "Al", "Al", "Al", "Al", "Al", "Al", "Al", "Ni", "Ni", "Ni", "Ni", "Ni", "Ni", "Ni", "Ni", "Ni", "Al", "Al", "Al", "Al", "Al", "Al", "Al", "N", "N", "N", "N", "N", "N", "N", "N", "Ga", "Ga", "Ga", "Ga", "Ga", "Al", "Ga", "Al", "N", "N", "N", "N", "N", "N", "N", "N", "Ga", "Ga", "Ga", "Ga", "Ga", "Ga", "Ga", "Ga", "N", "N", "N", "N", "N", "N", "N", "N", "Ga", "Ga", "Ga", "Ga", "Ga", "Ga", "Ga", "Ga", "N", "N", "N", "N", "N", "N", "N", "N", "Ga", "Ga", "Ga", "Ga", "Ga", "Ga", "Ga", "Ga", "N", "N", "N", "N", "N", "N", "N", "N", "Ga", "Ga", "Ga", "Ga", "Ga", "Ga", "Ga", "Ga", "N", "N", "N", "N", "N", "N", "N", "N", "Ga", "Ga", "Ga", "Ga", "Ga", "Ga", "Ga", "Ga", "N", "N", "N", "N", "N", "N", "N", "N", "Ga", "Ga", "Ga", "Ga", "Ga", "Ga", "Ga", "Ga", "Ga", "N", "N", "N", "N", "N", "N", "Ga", "Ga", "Ga", "Ga", "Ga", "Ga", "Ga", "N", "N", "N", "Al", "N", "N", "N", "Al", "N", "N", "N", "Al", "Al", "Al", "N", "Al", "Al", "Al", "Ni", "Ni", "Ni", "Ni", "Ni", "Ni", "Ni", "Ni", "Ni", "Al", "Al", "Al", "Al", "Al", "Al", "Al", "Al", "Al", "Ni", "Ni", "Ni", "Ni", "Ni", "Ni", "Ni", "Ni", "Ni", "Al", "Al", "Al", "Al", "Al", "Al", "Al", "Al", "Al", "Ni", "Ni", "Ni", "Ni", "Ni", "Ni", "Ni", "Ni", "Ni"], "cartesian_positions_angstrom": [[2.017, -9.069, -15.532], [-0.481, -10.326, -15.536], [-1.856, -7.832, -15.515], [-6.168, -0.507, -15.506], [-3.308, -5.361, -15.459], [-4.724, -2.972, -15.459], [-0.831, -4.169, -15.428], [-2.255, -1.73, -15.379], [0.606, -6.61, -15.367], [-3.716, -7.261, -14.073], [-4.301, -1.093, -14.061], [0.035, -8.542, -14.071], [1.5, -10.851, -14.06], [-2.412, -9.686, -14.017], [-1.38, -5.984, -13.96], [-0.273, -2.358, -13.949], [-2.772, -3.588, -13.925], [1.107, -4.736, -13.924], [0.087, -0.372, -12.57], [-3.355, -5.491, -12.56], [-0.285, -10.635, -12.543], [1.796, -8.744, -12.545], [-1.707, -7.962, -12.545], [-4.69, -2.848, -12.507], [-0.858, -4.19, -12.232], [0.018, -0.051, -10.715], [1.574, -8.355, -10.706], [-0.027, -10.961, -10.694], [-3.242, -5.534, -10.688], [-1.555, -8.251, -10.678], [-1.461, -2.91, -10.684], [-0.086, -5.342, -10.682], [-4.753, -2.782, -10.616], [-1.606, -1.0, -10.148], [1.49, -6.423, -10.14], [-3.164, -9.225, -10.036], [-3.122, -3.69, -10.019], [-1.601, -6.386, -10.023], [0.002, -9.178, -10.024], [-4.753, -0.925, -10.011], [0.08, -3.646, -9.87], [-1.601, -0.934, -8.166], [1.565, -6.445, -8.161], [-0.003, -9.195, -8.15], [-3.185, -9.213, -8.108], [-4.772, -0.918, -8.084], [-1.604, -6.439, -8.089], [-3.171, -3.684, -8.08], [0.035, -3.666, -8.035], [1.589, -8.276, -7.48], [0.017, -11.034, -7.474], [-0.012, -0.013, -7.471], [-3.213, -5.532, -7.466], [-1.591, -8.285, -7.458], [-1.583, -2.753, -7.442], [-0.002, -5.525, -7.442], [-4.748, -2.752, -7.413], [-1.593, -8.287, -5.515], [-3.197, -5.527, -5.516], [-4.771, -2.756, -5.484], [1.595, -8.282, -5.53], [-0.001, -5.526, -5.502], [-1.591, -2.757, -5.501], [0.008, -11.04, -5.524], [-0.003, -0.003, -5.523], [-3.19, -9.205, -4.872], [1.593, -6.446, -4.862], [0.005, -3.68, -4.863], [0.004, -9.202, -4.869], [-1.599, -6.445, -4.867], [-3.181, -3.686, -4.86], [-4.778, -0.91, -4.866], [-1.593, -0.917, -4.862], [-3.188, -9.204, -2.917], [1.594, -6.443, -2.917], [0.0, -3.682, -2.917], [0.0, -9.204, -2.917], [-1.594, -6.443, -2.917], [-3.188, -3.682, -2.917], [-4.783, -0.92, -2.917], [-1.594, -0.92, -2.917], [-1.594, -8.284, -2.277], [-3.188, -5.522, -2.277], [-4.783, -2.761, -2.277], [1.594, -8.284, -2.277], [0.0, -5.522, -2.277], [-1.594, -2.761, -2.277], [0.0, -11.045, -2.277], [0.0, 0.0, -2.277], [-1.594, -8.284, -0.32], [-3.188, -5.522, -0.32], [-4.783, -2.761, -0.32], [1.594, -8.284, -0.32], [0.0, -5.522, -0.32], [-1.594, -2.761, -0.32], [0.0, -11.045, -0.32], [0.0, 0.0, -0.32], [-3.188, -9.204, 0.32], [1.594, -6.443, 0.32], [0.0, -3.682, 0.32], [0.0, -9.204, 0.32], [-1.594, -6.443, 0.32], [-3.188, -3.682, 0.32], [-4.783, -0.92, 0.32], [-1.594, -0.92, 0.32], [-3.188, -9.204, 2.277], [1.594, -6.443, 2.277], [0.0, -3.682, 2.277], [0.0, -9.204, 2.277], [-1.594, -6.443, 2.277], [-3.188, -3.682, 2.277], [-4.783, -0.92, 2.277], [-1.594, -0.92, 2.277], [-1.594, -8.284, 2.917], [-3.188, -5.522, 2.917], [-4.783, -2.761, 2.917], [1.594, -8.284, 2.917], [0.0, -5.522, 2.917], [-1.594, -2.761, 2.917], [0.0, -11.045, 2.917], [0.0, 0.0, 2.917], [-1.593, -8.285, 4.882], [-3.189, -5.526, 4.885], [-4.784, -2.763, 4.887], [1.591, -8.282, 4.881], [-0.005, -5.521, 4.878], [-1.596, -2.762, 4.879], [0.001, -11.047, 4.88], [-0.003, 0.0, 4.884], [-3.19, -9.2, 5.497], [1.587, -6.44, 5.497], [-0.006, -3.684, 5.499], [0.001, -9.208, 5.5], [-1.592, -6.445, 5.502], [-3.185, -3.683, 5.499], [-4.781, -0.918, 5.498], [-1.596, -0.924, 5.498], [-3.195, -5.536, 8.061], [-1.599, -0.931, 7.475], [-0.015, -3.684, 7.475], [-4.779, -0.915, 7.471], [-3.196, -9.193, 7.465], [1.574, -6.434, 7.467], [0.004, -9.218, 7.476], [-3.18, -0.007, 8.098], [-3.197, -11.038, 8.062], [-1.595, -2.76, 8.109], [-1.589, -8.3, 8.081], [-4.791, -2.766, 8.055], [1.584, -8.27, 8.087], [-0.01, -5.513, 8.11], [-3.182, -3.684, 7.474], [-1.589, -6.453, 7.48], [-3.184, -11.031, 10.026], [-3.212, -3.71, 10.579], [-4.78, -2.761, 10.018], [1.59, -8.257, 10.07], [-3.163, -0.017, 10.141], [-1.612, -6.479, 10.625], [-0.016, -5.498, 10.146], [-1.59, -2.755, 10.161], [-1.573, -8.311, 10.085], [-4.802, -0.926, 10.575], [-3.201, -9.187, 10.619], [0.044, -9.214, 10.699], [-3.187, -5.538, 10.032], [-1.523, -0.897, 10.748], [1.603, -6.399, 10.705], [0.046, -3.629, 10.747], [-0.358, -5.411, 12.512], [-3.312, -0.237, 12.469], [-1.816, -2.841, 12.454], [-1.587, -8.9, 12.602], [-3.001, -6.585, 12.693], [-4.403, -4.144, 12.683], [0.969, -7.77, 12.693], [-5.845, -1.599, 12.68], [2.326, -10.135, 12.713], [-3.828, -2.198, 13.864], [0.042, -3.492, 13.982], [-2.072, -10.786, 13.985], [-2.394, -4.684, 13.922], [-1.008, -7.126, 14.053], [-3.489, -8.365, 14.129], [1.47, -5.937, 14.102], [-1.403, -0.996, 13.979], [0.369, -9.579, 14.069], [-2.946, -6.488, 15.581], [-0.493, -5.273, 15.554], [-4.369, -4.033, 15.508], [-1.542, -8.985, 15.591], [0.927, -7.757, 15.613], [-3.322, -0.423, 15.508], [2.349, -10.239, 15.568], [-1.906, -2.847, 15.467], [-5.793, -1.621, 15.495], [1.465, -5.872, 17.016], [-2.428, -4.643, 17.011], [0.05, -3.435, 16.999], [-3.49, -8.368, 17.03], [-1.015, -7.122, 17.035], [-2.077, -10.848, 17.004], [0.403, -9.632, 17.023], [-3.847, -2.227, 16.993], [-1.375, -1.039, 17.001], [-2.957, -6.483, 18.49], [-0.481, -5.252, 18.519], [-4.367, -4.032, 18.494], [-1.543, -9.019, 18.495], [0.938, -7.752, 18.466], [-3.326, -0.425, 18.507], [2.353, -10.25, 18.498], [-1.905, -2.848, 18.528], [-5.792, -1.612, 18.5]]}, "structure_relaxed_in_r2scan": {"lattice_angstrom": [[-6.377, 0.0, 0.0], [3.188, -11.045, 0.0], [-3.022, 1.938, 35.521]], "species": ["Al", "Al", "Al", "Al", "Al", "Al", "Al", "Al", "Al", "Ni", "Ni", "Ni", "Ni", "Ni", "Ni", "Ni", "Ni", "Ni", "Al", "Al", "Al", "Al", "Al", "Al", "Al", "N", "N", "N", "N", "N", "N", "N", "N", "Ga", "Ga", "Ga", "Ga", "Ga", "Al", "Ga", "Al", "N", "N", "N", "N", "N", "N", "N", "N", "Ga", "Ga", "Ga", "Ga", "Ga", "Ga", "Ga", "Ga", "N", "N", "N", "N", "N", "N", "N", "N", "Ga", "Ga", "Ga", "Ga", "Ga", "Ga", "Ga", "Ga", "N", "N", "N", "N", "N", "N", "N", "N", "Ga", "Ga", "Ga", "Ga", "Ga", "Ga", "Ga", "Ga", "N", "N", "N", "N", "N", "N", "N", "N", "Ga", "Ga", "Ga", "Ga", "Ga", "Ga", "Ga", "Ga", "N", "N", "N", "N", "N", "N", "N", "N", "Ga", "Ga", "Ga", "Ga", "Ga", "Ga", "Ga", "Ga", "N", "N", "N", "N", "N", "N", "N", "N", "Ga", "Ga", "Ga", "Ga", "Ga", "Ga", "Ga", "Ga", "Ga", "N", "N", "N", "N", "N", "N", "Ga", "Ga", "Ga", "Ga", "Ga", "Ga", "Ga", "N", "N", "N", "Al", "N", "N", "N", "Al", "N", "N", "N", "Al", "Al", "Al", "N", "Al", "Al", "Al", "Ni", "Ni", "Ni", "Ni", "Ni", "Ni", "Ni", "Ni", "Ni", "Al", "Al", "Al", "Al", "Al", "Al", "Al", "Al", "Al", "Ni", "Ni", "Ni", "Ni", "Ni", "Ni", "Ni", "Ni", "Ni", "Al", "Al", "Al", "Al", "Al", "Al", "Al", "Al", "Al", "Ni", "Ni", "Ni", "Ni", "Ni", "Ni", "Ni", "Ni", "Ni"], "cartesian_positions_angstrom": [[2.019, -9.06, -15.508], [-0.485, -10.331, -15.506], [-1.844, -7.834, -15.499], [-6.179, -0.501, -15.495], [-3.305, -5.357, -15.442], [-4.728, -2.969, -15.447], [-0.832, -4.166, -15.426], [-2.266, -1.722, -15.377], [0.613, -6.614, -15.37], [-3.68, -7.256, -14.064], [-4.345, -1.094, -14.044], [0.026, -8.546, -14.056], [1.515, -10.846, -14.049], [-2.418, -9.679, -14.014], [-1.361, -5.97, -13.941], [-0.292, -2.369, -13.938], [-2.786, -3.573, -13.904], [1.111, -4.735, -13.914], [0.102, -0.355, -12.566], [-3.339, -5.487, -12.558], [-0.276, -10.631, -12.555], [1.802, -8.752, -12.555], [-1.708, -7.97, -12.542], [-4.697, -2.844, -12.499], [-0.869, -4.179, -12.227], [0.018, -0.055, -10.702], [1.578, -8.352, -10.702], [-0.03, -10.964, -10.691], [-3.248, -5.533, -10.68], [-1.558, -8.244, -10.668], [-1.463, -2.911, -10.665], [-0.089, -5.34, -10.668], [-4.749, -2.783, -10.606], [-1.61, -0.997, -10.158], [1.488, -6.427, -10.149], [-3.165, -9.222, -10.043], [-3.126, -3.694, -10.017], [-1.608, -6.385, -10.026], [0.001, -9.178, -10.038], [-4.753, -0.925, -10.013], [0.083, -3.645, -9.874], [-1.604, -0.936, -8.159], [1.563, -6.447, -8.153], [-0.005, -9.196, -8.149], [-3.186, -9.215, -8.104], [-4.774, -0.92, -8.076], [-1.608, -6.438, -8.081], [-3.171, -3.688, -8.068], [0.036, -3.667, -8.028], [1.587, -8.279, -7.488], [0.015, -11.035, -7.48], [-0.014, -0.015, -7.477], [-3.217, -5.536, -7.467], [-1.593, -8.287, -7.465], [-1.584, -2.755, -7.446], [-0.005, -5.528, -7.447], [-4.747, -2.752, -7.415], [-1.594, -8.287, -5.514], [-3.198, -5.527, -5.511], [-4.771, -2.755, -5.48], [1.593, -8.281, -5.528], [-0.002, -5.524, -5.5], [-1.591, -2.756, -5.498], [0.007, -11.039, -5.522], [-0.004, -0.002, -5.52], [-3.192, -9.205, -4.877], [1.59, -6.446, -4.867], [0.004, -3.68, -4.867], [0.003, -9.202, -4.873], [-1.6, -6.445, -4.872], [-3.181, -3.686, -4.864], [-4.779, -0.91, -4.87], [-1.594, -0.917, -4.866], [-3.188, -9.204, -2.917], [1.594, -6.443, -2.917], [0.0, -3.682, -2.917], [0.0, -9.204, -2.917], [-1.594, -6.443, -2.917], [-3.188, -3.682, -2.917], [-4.783, -0.92, -2.917], [-1.594, -0.92, -2.917], [-1.594, -8.284, -2.277], [-3.188, -5.522, -2.277], [-4.783, -2.761, -2.277], [1.594, -8.284, -2.277], [0.0, -5.522, -2.277], [-1.594, -2.761, -2.277], [0.0, -11.045, -2.277], [0.0, 0.0, -2.277], [-1.594, -8.284, -0.32], [-3.188, -5.522, -0.32], [-4.783, -2.761, -0.32], [1.594, -8.284, -0.32], [0.0, -5.522, -0.32], [-1.594, -2.761, -0.32], [0.0, -11.045, -0.32], [0.0, 0.0, -0.32], [-3.188, -9.204, 0.32], [1.594, -6.443, 0.32], [0.0, -3.682, 0.32], [0.0, -9.204, 0.32], [-1.594, -6.443, 0.32], [-3.188, -3.682, 0.32], [-4.783, -0.92, 0.32], [-1.594, -0.92, 0.32], [-3.188, -9.204, 2.277], [1.594, -6.443, 2.277], [0.0, -3.682, 2.277], [0.0, -9.204, 2.277], [-1.594, -6.443, 2.277], [-3.188, -3.682, 2.277], [-4.783, -0.92, 2.277], [-1.594, -0.92, 2.277], [-1.594, -8.284, 2.917], [-3.188, -5.522, 2.917], [-4.783, -2.761, 2.917], [1.594, -8.284, 2.917], [0.0, -5.522, 2.917], [-1.594, -2.761, 2.917], [0.0, -11.045, 2.917], [0.0, 0.0, 2.917], [-1.594, -8.283, 4.871], [-3.19, -5.523, 4.874], [-4.786, -2.761, 4.875], [1.59, -8.28, 4.87], [-0.004, -5.519, 4.868], [-1.596, -2.759, 4.868], [0.001, -11.044, 4.869], [-0.004, 0.002, 4.873], [-3.192, -9.199, 5.501], [1.586, -6.439, 5.504], [-0.007, -3.682, 5.506], [-0.001, -9.206, 5.507], [-1.593, -6.443, 5.506], [-3.186, -3.68, 5.503], [-4.782, -0.915, 5.502], [-1.598, -0.922, 5.507], [-3.195, -5.532, 8.077], [-1.6, -0.927, 7.467], [-0.014, -3.683, 7.465], [-4.78, -0.913, 7.457], [-3.196, -9.195, 7.453], [1.577, -6.436, 7.458], [0.001, -9.214, 7.465], [-3.184, -0.004, 8.114], [-3.195, -11.037, 8.08], [-1.596, -2.76, 8.12], [-1.593, -8.294, 8.095], [-4.79, -2.762, 8.069], [1.586, -8.274, 8.101], [-0.008, -5.516, 8.121], [-3.183, -3.681, 7.459], [-1.59, -6.448, 7.464], [-3.18, -11.025, 10.025], [-3.218, -3.7, 10.616], [-4.777, -2.75, 10.009], [1.598, -8.262, 10.059], [-3.168, 0.0, 10.109], [-1.615, -6.461, 10.651], [-0.003, -5.503, 10.113], [-1.585, -2.75, 10.121], [-1.581, -8.289, 10.062], [-4.804, -0.925, 10.62], [-3.194, -9.188, 10.662], [0.03, -9.195, 10.701], [-3.187, -5.522, 10.023], [-1.534, -0.89, 10.728], [1.612, -6.412, 10.713], [0.049, -3.635, 10.731], [-0.405, -5.354, 12.598], [-3.303, -0.318, 12.574], [-1.833, -2.838, 12.539], [-1.558, -8.95, 12.689], [-2.99, -6.56, 12.747], [-4.398, -4.104, 12.749], [0.946, -7.761, 12.745], [-5.821, -1.611, 12.753], [2.333, -10.17, 12.775], [-3.819, -2.205, 14.002], [0.035, -3.489, 14.069], [-2.063, -10.804, 14.078], [-2.401, -4.668, 14.024], [-1.014, -7.12, 14.106], [-3.488, -8.364, 14.158], [1.463, -5.925, 14.135], [-1.392, -1.019, 14.068], [0.381, -9.597, 14.121], [-2.959, -6.493, 15.617], [-0.496, -5.276, 15.642], [-4.37, -4.043, 15.564], [-1.536, -8.987, 15.642], [0.922, -7.749, 15.641], [-3.314, -0.419, 15.616], [2.349, -10.23, 15.608], [-1.901, -2.848, 15.606], [-5.792, -1.627, 15.562], [1.471, -5.884, 17.094], [-2.433, -4.666, 17.105], [0.057, -3.439, 17.094], [-3.495, -8.367, 17.1], [-1.018, -7.13, 17.114], [-2.084, -10.84, 17.089], [0.402, -9.616, 17.101], [-3.852, -2.235, 17.087], [-1.367, -1.022, 17.094], [-2.961, -6.499, 18.593], [-0.477, -5.262, 18.608], [-4.373, -4.04, 18.601], [-1.549, -9.008, 18.59], [0.934, -7.752, 18.563], [-3.326, -0.418, 18.596], [2.345, -10.24, 18.596], [-1.905, -2.849, 18.608], [-5.792, -1.609, 18.6]]}}], "notes_on_the_results": {"known_limit": "This design's search didn't favour stoichiometric faces.", "notes": ["in cells 1 and 2 the two interfaces together hold much more N than the semiconductor's formula gives, as the search could add and remove atoms; a real contact with less N to draw on could have another barrier", "the chemical potentials given are in the middle of the range that the two crystals allow; the search could add or remove atoms at those, as if from a reservoir, and the interface energy includes what that gained; had the two crystals been their only source, with pure elements left over, the same cells would give about 1.3 J/m², or less if those elements reacted in turn"]}, "run_times": ["structure search with the learned potential PET-MAD, 5 runs (109 to 214 atoms): 395 to 1,112 s each on 16 vCPUs (AMD EPYC, Intel Xeon).", "r²SCAN relaxation in our DFT code, 2 runs (189 to 214 atoms): 424 to 567 s each on 16 vCPUs (AMD EPYC).", "r²SCAN single point in our DFT code (189 atoms): 1,208 s on 16 vCPUs (AMD EPYC).", "r²SCAN single point in our DFT code (214 atoms): 156 s on 16 vCPUs (Intel Xeon)."]}